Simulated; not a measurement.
{"formula": "CsNa2LiF4", "space_group": "Cmcm", "property": "effective masses", "method": {"name": "r²SCAN without spin–orbit coupling or phonons, as the bare bands' conductivity masses, averaged over each edge's carriers at 300 K", "program": "The DFT code and BoltzTraP2 26.3.1", "known_error": "We have no test on bands as narrow as its holes', whose masses depend strongly on the functional, and whose real carriers often hop as small polarons, while in our tests the electrons' masses of 12 semiconductors were 8% off HSE06's."}, "notes": ["A carrier's mass is the harmonic mean over directions.", "The distance to the next band is the least at one k-point, among the states within 0.1 eV of the edge.", "Values are capped at 50 mₑ. A heavier mass is only rough, and the interpolation's noise can make it far too light.", "Coordinates of k are in the reciprocal axes of the conventional cell.", "The remaining notes are on the crystal's structure and ground state.", "The gap of a halide in r²SCAN is typically 25 to 35% too narrow, by our tests."], "values": {"electron_mass_mₑ": 0.55, "electron_masses_by_direction_mₑ": {"along c": 0.5, "along a": 0.53, "along b": 0.61}, "electron_density_of_states_mass_mₑ": 0.54, "effective_density_of_conduction_states_at_300_K_per_cm3": 1e+19, "conduction_bottom_at": "Γ", "distance_to_the_next_conduction_band_eV": 0.95, "hole_mass_mₑ": 6.5, "hole_masses_by_direction_mₑ": {"along c": 2.3, "along b": "over 50", "along a": "over 50"}, "hole_density_of_states_mass_mₑ": 17, "effective_density_of_valence_states_at_300_K_per_cm3": 1.8e+21, "valence_top_at": "zone-boundary point k = (0.5, 0.5, 0)", "distance_to_the_next_valence_band_eV": 0.02}, "structure": {"cell": {"a": 3.495, "b": 11.928, "c": 11.397}, "sites": [["Cs", "4c", 0, 0.0999, 0.25], ["Na", "8f", 0, 0.3655, 0.0446], ["Li", "4c", 0, 0.8309, 0.25], ["F", "4a", 0, 0, 0], ["F", "4c", 0, 0.3968, 0.25], ["F", "8f", 0, 0.2478, 0.6126]], "relaxed_in": "r²SCAN", "starting_structure": "a calculated one from the Alexandria database"}, "ground_state": {"method": "r²SCAN", "program": "dft", "energy_above_hull_meV_per_atom": 46, "magnetic_order": "none"}, "notes_on_the_results": {"notes": ["The valence band comes within 0.02 eV of its top at Γ too.", "Holes, whose edge lies at the zone-boundary point k = (0.5, 0.5, 0): 2.27 mₑ along c, 97 along b and 120 along a, with a harmonic mean of 6.53. Their band comes within 0.02 eV of that edge at Γ, where the gap counts as direct. Their density-of-states mass, with all bands and valleys, is 17.2 mₑ. At the edge's own wavevector, the next band lies 0.18 eV lower. Among the states within 0.1 eV of the edge, that vertical distance falls to about 0.02 eV."]}, "run_times": {"this_property": ["r²SCAN single point with band energies, 5 runs (16 atoms, 48 k-points): from 5 s (bands at 54 k-points) to 20 s (bands at 320 k-points) on 16 vCPUs (Intel Xeon), summing to 72 s.", "r²SCAN single point with band energies, 2 runs (16 atoms, 48 k-points): 14 s (bands at 1 k-point) and 18 s (bands at 27 k-points) on 4 vCPUs (Intel Xeon).", "BoltzTraP2, band interpolation and Boltzmann transport (16 atoms, 11 bands, 572 irreducible k-points): 33 s on 4 vCPUs (AMD EPYC).", "Together these used 24 vCPU-minutes."]}}